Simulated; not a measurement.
{"formula": "MgMoN2", "space_group": "P6_3/mmc", "property": "point defect", "of": {"defect": "interstitial H"}, "method": {"name": "r²SCAN supercell at one k-point, searched from several starting structures in PBEsol, corrected for its size, and set against HSE06's band edges", "program": "VASP 6.6.1, with our DFT code for the band edges and the permittivity, our DFT code for the search for higher spins, and pydefect 0.10.1 for the correction", "known_error": "This sort of defect wasn't checked systematically, but donors' levels deeper than 0.1 eV were 0.4 eV from measured ones on average, and anion vacancies' 0.6 eV; formation energies were 0.5 eV off for Schottky and Frenkel pairs, nearly all in halides, and a like calculation of neutral oxygen vacancies was 0.8 eV off."}, "notes": ["Charges from +1 to −1 were calculated, in a supercell of 96 atoms whose images lie 10.1 Å apart. There, at one mean-value k-point, away from Γ, VASP relaxed eleven defect structures with PBEsol, and then, with r²SCAN, the best at each charge that the defect held. A relaxation stops, often at its first step in the second functional, once it is predicted to gain under 4 meV more in the first or 8 meV in the second, and that gain is counted. One that runs out of steps may have up to 50 meV left. The size correction (after Kumagai and Oba) uses a static permittivity of 11.0 to 17.3 by axis.", "H₂ is taken as no richer than at 1000 K and 1 bar, and all else is at 0 K.", "Only its likeliest places were calculated, so a lower one may have been missed. Only the nearest neighbours are listed, so longer bonds may be left out."], "caution": "Some of these results are doubtful; see the notes after them.", "values": {"host_band_gap_eV": 1.24, "stable_charges": [1, 0], "further_charges_may_be_stable": true, "transition_levels": [{"charges": "+1/0", "above_valence_band_eV": null, "below_conduction_band_eV": null}], "formation_energy_with_fermi_level_at_valence_band_top_eV": {"+1": 2.64, "0": null, "-1": 4.99}, "formation_energy_with_fermi_level_in_mid_gap_eV": 3.26, "growth_for_these_energies": {"favours_the_defect": "most", "chemical_potentials_from_elements_at_0_K_eV": {"H": -0.71}, "in_equilibrium_with": ["H₂ gas at 1000 K and 1 bar"]}, "unpaired_electrons": {"+1": 0, "0": 1}}, "structure": {"cell": {"a": 2.909, "c": 10.527}, "sites": [["Mg", "2a", 0, 0, 0], ["Mo", "2c", "1/3", "2/3", 0.25], ["N", "4f", "1/3", "2/3", 0.6275]], "relaxed_in": "r²SCAN", "starting_structure": "a measured one from the Crystallography Open Database"}, "ground_state": {"method": "r²SCAN", "program": "our DFT code", "energy_above_hull_meV_per_atom": 0, "magnetic_order": "none"}, "notes_on_the_results": {"notes": ["Aligned by the mean electrostatic potential, HSE06's valence-band top lies 0.35 eV below r²SCAN's, and its conduction-band bottom 0.05 eV above r²SCAN's, whose gap is 0.84 eV with the supercell's settings. Unless it is said below, a deep level stays put while those edges move, so its depth changes by that edge's shift.", "It isn't known whether the defect can turn negative.", "At a charge of +1, it has 3 Mo at 1.73 Å. At a charge of 0 the defect has the localised electron. 37% of its orbital is on one Mo, with 26% in all on three more Mo, up to 4.9 Å away. The first Mo's bond to H, of 1.72 Å, lengthens by 0.01 Å, and its 6 bonds to N, of 2.08 to 2.16 Å, change by between −0.01 and +0.03 Å.", "Where a closed shell's last filled and first empty orbitals lay close in energy and were at least partly localised, our DFT code relaxed it in r²SCAN both without spin and as a triplet. For the charge of −1, where they lay 0.14 eV apart, the triplet was then relaxed in VASP too, and there it lies 0.18 eV lower than the closed shell, and so takes its place. No state with opposed spins and no net moment was sought.", "The following capture's numbers are only for information, and aren't settled, since the energy of one of its two charges isn't. At a charge of 0 the defect can capture a hole from the valence-band top, which frees 0.80 eV. The atoms then move, by 0.8 amu^½ Å in mass-weighted distance, and give 0.20 eV to phonons, so the emission peaks at 0.60 eV. Of that relaxation, 0.06 eV is the correction for the cell's size, mostly for the ions' polarisation beyond it. The motion and its forces are only those within the cell. By the forces that set off that motion, the phonons' mean energy is 63 meV, and so the Huang–Rhys factor is 3.1. That makes the band 0.26 eV wide at half its height in the cold, and 0.29 eV at 300 K. The two states' parabolas cross 0.46 eV up, which is the classical barrier to capture without light. Any error in HSE06's gap passes into these energies.", "At a charge of 0 the electron is loosely trapped. In our tests such ones came out up to 1.1 eV deeper than in HSE06, so that charge's energy and levels aren't settled.", "These numbers aren't settled, and are only for information. With the Fermi level at the valence-band top, the formation energy came out at 3.44 eV at a charge of 0. A localised carrier's energy is from an orbital of the distorted cell without it, and moves with its band edge from r²SCAN to HSE06. Counted from the valence-band top, the runs put the level (+1/0) at 0.80 eV.", "The remaining notes are on the crystal's structure and ground state.", "At its size, the gap in r²SCAN is typically 20 to 40% too narrow, by our tests, and can be under half the real one."]}, "run_times": {"this_property": ["Our DFT code, r²SCAN single point (8 atoms, 192 k-points): 4 s on 4 vCPUs (AMD EPYC).", "Our DFT code, HSE06 single point with band energies (8 atoms, 243 k-points, bands at 1 k-point): 13 s on 16 vCPUs (AMD EPYC).", "Our DFT code, HSE06 single point (8 atoms, 243 k-points): 11 s on 16 vCPUs (AMD EPYC).", "Our DFT code, r²SCAN single point with band energies (8 atoms, 300 k-points, bands at 4 k-points): 5 s on 4 vCPUs (AMD EPYC).", "Our DFT code, r²SCAN DFPT Γ-point phonons, permittivity and Born charges with their ground state (8 atoms, 243 k-points, 243-point k-mesh for the density and further k-points of its own for the field's response): 12 s on 16 vCPUs (AMD EPYC).", "pydefect, finite-size charge corrections, 17 runs: 2 to 4 s each on 4 vCPUs, summing to 49 s.", "Our DFT code, r²SCAN relaxation of a supercell's atoms, to compare its spins, 2 runs (97 atoms, 1 k-point): 1.9 min (2 steps) and 3.0 min (spin-polarised, 3 steps) on 4 vCPUs (Intel Xeon).", "Its runs, timed or not, include those on the perfect crystal, and any on an element, but not those behind its hull of competing phases."]}}